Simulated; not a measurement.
{"formula": "Cu2InAlSe3S", "space_group": "P1", "property": "lattice thermal conductivity", "of": {"temperature_K": 300}, "method": {"name": "the phonons' Boltzmann equation with three-phonon, four-phonon and isotope scattering, and wave-like tunnelling between branches, on forces from r²SCAN", "program": "The DFT code, phono3py 4.13 and FourPhonon 1.3, with our own scripts for the force constants", "known_error": "In our test of r²SCAN near 300 K on 44 crystals that are bonded in three dimensions, it lay typically 13% above single crystals' measured values and 50% above polycrystals', and one in ten was off by a factor of 2."}, "notes": ["In and Al are ordered here on sites with like surroundings, over which a real sample may mix them at random. The conductivity is the ordered model's. Scattering by disorder is left out, so the disordered alloy's may be several times lower, above all where it mixes unlike masses.", "The conductivity is a mean over directions, for the perfect lattice as it is at 0 K, whether or not that survives to this temperature.", "The force constants were fitted to the forces in 296 randomly displaced supercells, with Born charges found by perturbation theory with r²SCAN.", "The strongest bonds set the cubic forces' share, which says little of a loosely held atom.", "The carriers' medians are weighted by the heat that each mode carries, and that of the free path needn't be the product of the other two. These medians follow whichever modes still carry the heat, so more scattering can raise them.", "Branches are counted from the lowest at each wavevector.", "The phonons' mesh has 1,521 wavevectors, and a listed mode's share of the heat is that of all its equivalent wavevectors together. The modes nearest Γ also stand for the longer waves that the mesh misses, so their shares, and those of the lowest frequencies, depend on the mesh.", "Tunnelling between branches is in the conductivity, and is left out of the shares of the heat and of the medians.", "An element's sites are numbered in the order in which the structure lists them.", "Wavevectors q are in the reciprocal axes of the conventional cell.", "The remaining notes are on the crystal's structure and ground state.", "r²SCAN puts Cu's and Ag's filled d levels too high, so such a compound's gap is typically 0.6 to 1.1 eV too narrow, and can close."], "structure": {"cell": {"a": 5.62, "b": 5.626, "c": 6.855, "alpha": 113.94, "beta": 113.94, "gamma": 90.16}, "sites": [["Cu", "1a", 0, 0, 0], ["Cu", "1a", 0.2374, 0.7029, 0.472], ["In", "1a", 0.7251, 0.2295, 0.4848], ["Al", "1a", 0.4758, 0.473, 0.9921], ["Se", "1a", 0.1289, 0.624, 0.7517], ["Se", "1a", 0.5946, 0.0918, 0.7514], ["Se", "1a", 0.8626, 0.8275, 0.2236], ["S", "1a", 0.3441, 0.3604, 0.2231]], "relaxed_in": "r²SCAN", "starting_structure": "a calculated one from the Open Quantum Materials Database"}, "values": {"conductivity_W_per_m_K": 4.8, "conductivity_by_axis_W_per_m_K": {"a": 4.9, "b": 4.8, "c": 4.9}, "principal_conductivities_W_per_m_K": [4.7, 4.9, 4.9], "isotopically_pure_conductivity_W_per_m_K": 4.9, "conductivity_in_100_nm_grains_W_per_m_K": 2.0, "conductivity_by_axis_within_one_100_nm_grain_W_per_m_K": {"a": 2.1, "b": 2.0, "c": 2.0}, "frequency_below_which_heat_is_carried_in_100_nm_grains_cm-1": {"50%": 42, "90%": 73}, "percent_of_heat_by_the_lowest_three_branches_in_100_nm_grains": 85, "lattice_thermal_diffusivity_mm2_per_s": 2.8, "isochoric_heat_capacity_MJ_per_m3_K": 1.73, "heat_carriers": {"median_free_path_nm": 170, "median_speed_km_per_s": 2.4, "median_lifetime_ps": 69, "percent_of_heat_capacity_that_carries_half_the_heat": 0.28}, "frequency_below_which_heat_is_carried_cm-1": {"50%": 29, "90%": 53}, "percent_of_heat_by_frequency_cm-1": {"0 to 20": 25, "20 to 30": 31, "30 to 40": 13, "40 to 50": 18, "50 to 60": 6, "60 to 70": 2, "over 70": 5}, "percent_of_heat_by_branch": {"1": 42, "2": 28, "3": 23, "4": 1, "5": 1, "6": 1, "7 to 24": 3}, "modes_that_carry_the_most_heat": [{"branch": 1, "at": "q = (1/13, 0, 0)", "equivalent_wavevectors": 2, "frequency_cm-1": 11, "speed_km_per_s": 2.6, "lifetime_ps": 530, "percent_of_heat": 3.8}, {"branch": 1, "at": "q = (0, 1/13, 0)", "equivalent_wavevectors": 2, "frequency_cm-1": 11, "speed_km_per_s": 2.7, "lifetime_ps": 430, "percent_of_heat": 3.4}, {"branch": 3, "at": "q = (1/13, 0, 0)", "equivalent_wavevectors": 2, "frequency_cm-1": 23, "speed_km_per_s": 4.5, "lifetime_ps": 130, "percent_of_heat": 2.9}, {"branch": 3, "at": "q = (0, 1/13, 0)", "equivalent_wavevectors": 2, "frequency_cm-1": 23, "speed_km_per_s": 4.6, "lifetime_ps": 130, "percent_of_heat": 2.9}, {"branch": 3, "at": "q = (0, 1/13, −1/9)", "equivalent_wavevectors": 2, "frequency_cm-1": 29, "speed_km_per_s": 4.5, "lifetime_ps": 90, "percent_of_heat": 2.2}, {"branch": 3, "at": "q = (1/13, 0, −1/9)", "equivalent_wavevectors": 2, "frequency_cm-1": 29, "speed_km_per_s": 4.5, "lifetime_ps": 81, "percent_of_heat": 2.0}, {"branch": 1, "at": "q = (1/13, 0, −1/9)", "equivalent_wavevectors": 2, "frequency_cm-1": 12, "speed_km_per_s": 1.9, "lifetime_ps": 440, "percent_of_heat": 1.9}, {"branch": 3, "at": "q = (0, 0, 1/9)", "equivalent_wavevectors": 2, "frequency_cm-1": 28, "speed_km_per_s": 4.2, "lifetime_ps": 88, "percent_of_heat": 1.8}], "heat_capacity_weighted_anharmonic_linewidth_percent_of_frequency": 2.8, "cubic_forces_at_classical_thermal_displacements_percent_of_harmonic": 22, "four_phonon_percent_of_heat_carrying_phonons_scattering": 14, "tunnelling_percent_of_conductivity": 2}, "ground_state": {"method": "r²SCAN", "program": "dft", "energy_above_hull_meV_per_atom": 24, "magnetic_order": "none"}, "notes_on_the_results": {"notes": ["The direction of the lowest principal value lies 31° from the normal to a and c.", "The conductivity would be 17% higher without four-phonon scattering, and unchanged in the relaxation-time approximation.", "Our own correction for the longest sound waves, which phono3py's mesh samples poorly, gives 18% of the conductivity.", "The grains' walls are taken to scatter every phonon. The conductivity in grains includes 0.09 W/(m K) of tunnelling, which was calculated again with the walls' scattering added to the modes' widths. The values by axis within one grain include tunnelling.", "By the fitted force constants, the lowest optical mode at Γ is 62 cm⁻¹, with 55% of its kinetic energy on Cu (33% on Cu1 and 21% on Cu2), 28% on Se (11% on Se1 and 10% on Se2) and 15% on In; and the lowest mode of the waves that double the cell, at q = (1/2, 1/2, 1/2), is 48 cm⁻¹, with 38% of its kinetic energy on Se (19% on Se1 and 19% on Se2), 33% on In and 28% on Cu (27% on Cu2). A mode can be low because its atoms are heavy, so these shares needn't show which atom is held most loosely.", "A separate calculation of its harmonic spectrum, by frozen waves, found no imaginary mode at its own wavevectors."]}, "run_times": {"this_property": ["Drawing of randomly displaced supercells: 2 s on 4 vCPUs (Intel Xeon).", "r²SCAN single point, 82 runs: from 12 s (40 atoms, 2×2×2 k-mesh) to 30 s (40 atoms, 12 k-points) on 16 vCPUs (AMD EPYC), summing to 23 min.", "r²SCAN single point, 218 runs: from 18 s (24 atoms, 9 k-points) to 59 s (32 atoms, 12 k-points) on 4 vCPUs, summing to 2.1 h.", "r²SCAN DFPT permittivity and Born charges with their ground state (8 atoms, 150 k-points, further k-points of its own for the field's response): 2.3 min on 16 vCPUs (AMD EPYC).", "phono3py and FourPhonon, phonon Boltzmann transport with three-phonon scattering and randomly sampled four-phonon processes, after a fit of force constants to given forces (8 atoms, 1,521 three-phonon q-points): 15 min on 16 vCPUs (AMD EPYC).", "Together these used 19 vCPU-hours."]}}